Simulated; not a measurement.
{"formula": "Cu3OF5", "space_group": "P-1", "property": "refractive index and optical absorption", "method": {"name": "r²SCAN by independent particles, moved to HSE06's gap, without excitons, local fields, phonons or spin–orbit coupling", "program": "dft", "known_error": "We have no test on magnets, and in our tests on 54 other crystals with direct gaps over 1.2 eV, it missed the refractive index measured below the gap by 3% on average."}, "notes": ["HSE06 can hold up moments and open a false gap in a compound of more than divalent copper that is really a metal.", "The onsets share the error of HSE06's gap. In our tests on nine magnetic oxides of copper, HSE06's gap was always wider than the measured one, by 1.4 eV on average.", "The remaining notes are on the crystal's structure and ground state.", "r²SCAN can choose the wrong magnetic order, or give one to a crystal that really has none."], "caution": "Some of these results are doubtful; see the notes after them.", "values": {"refractive_index_at_long_wavelengths": 2.66, "electronic_permittivity": 7.06, "refractive_index_at_589_nm": 2.92, "refractive_index_at_589_nm_by_polarisation": {"at 47° from b": 2.16, "at 25° from a": 2.9, "at 38° from c": 3.56}, "birefringence_at_long_wavelengths": 0.432, "birefringence_at_589_nm": 1.397, "abbe_number": null, "onset_of_direct_absorption_at_1_per_μm_eV": 1.49, "onset_above_band_gap_eV": 0.24, "onset_of_direct_absorption_at_10_per_μm_eV": 1.58, "direct_absorption_at_589_nm_per_μm": 47, "efficiency_of_an_ideal_solar_cell_0.5_μm_thick_by_direct_absorption_percent": 25.3}, "structure": {"cell": {"a": 5.265, "b": 5.647, "c": 7.113, "alpha": 78.88, "beta": 75.46, "gamma": 73.93}, "sites": [["Cu", "1a", 0, 0, 0], ["Cu", "1b", 0, 0, 0.5], ["Cu", "2i", 0.3124, 0.3042, 0.1569], ["Cu", "2i", 0.3433, 0.3437, 0.6712], ["O", "2i", 0.0904, 0.0865, 0.2073], ["F", "2i", 0.014, 0.5935, 0.1742], ["F", "2i", 0.2347, 0.2069, 0.4922], ["F", "2i", 0.2995, 0.7109, 0.4876], ["F", "2i", 0.3612, 0.9698, 0.8625], ["F", "2i", 0.4595, 0.4773, 0.8455]], "relaxed_in": "r²SCAN", "starting_structure": "a calculated one from the Materials Project"}, "ground_state": {"method": "r²SCAN", "program": "dft", "energy_above_hull_meV_per_atom": 81, "magnetic_order": "antiferromagnetic"}, "notes_on_the_results": {"notes": ["Every transition is moved up by 1.15 eV, which makes the least direct gap 1.49 eV, as in HSE06. The band gap in HSE06 is 1.24 eV, and without phonons nothing is absorbed between the two.", "The transition across r²SCAN's least direct gap is forbidden or nearly so: its Kane energy 2|p|²/m is under 0.01 eV. No transition at that point up to 3.0 eV higher has a mean Kane energy of 1 eV. But absorption is strong just above that gap, so the transition across the least direct gap doesn't describe the edge.", "The polarisations' onsets lie close together: their spread, from where one reaches 1 per μm to where all do, is 0.07 eV.", "Up to 8 eV, the mean ε₂, smoothed by 0.1 eV, has peaks of 11 at 2.1 eV and 1.4 at 6.7 eV.", "Light of 589 nm lies above the direct gap, so the index there is the real part of a complex one, which we haven't tested and which can change fast with the wavelength. The mean index doesn't rise from 656 nm to 486, where it is 3.42 and 2.17, so it has no Abbe number.", "Sunlight (AM1.5G) offers 37.9 mA/cm² above the band gap of 1.24 eV, of which a film 500 nm thick on a mirror, with no reflection at its front, absorbs 29.3 by direct transitions. With only the radiative loss of a perfect absorber with that gap, a film's efficiency would be 25.3%. That is as uncertain as the absorption near the edge.", "The shift exceeds the gap that it corrects, so the strength of the absorption near the edge is uncertain. Where that absorption is strong, the index is uncertain too, even at long wavelengths. In a magnet one shift for all transitions is crude, and those within an ion's own shell, which colour many such crystals, are missing.", "The remaining notes are on the crystal's structure and ground state.", "Another structure of this formula, one from the Materials Project in space group P-1 too but with its atoms arranged differently, lies 10 meV per atom below the crystal.", "Without a U, the gap in r²SCAN of a compound with moments on an open d shell can be several times too narrow."]}, "run_times": {"this_property": ["HSE06 single point with band energies (36 atoms, 24 k-points, bands at 5 k-points, spin-polarised): 1.9 min on 32 vCPUs (AMD EPYC).", "r²SCAN single point with independent-particle optics (36 atoms, 240 k-points, 288 bands, k·p interpolation between the k-points, spin-polarised): 5.5 min on 16 vCPUs (AMD EPYC).", "r²SCAN single point with independent-particle optics (36 atoms, 240 k-points, 1 k-point for the optics, 41 empty bands, spin-polarised): 8.0 min on 16 vCPUs (AMD EPYC).", "Together these used 4.6 vCPU-hours."]}}